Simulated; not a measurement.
{"formula": "Ni2CrSe3", "space_group": "P2_1/m", "property": "magnetic ground state among collinear orders", "method": {"name": "r²SCAN+rVV10", "program": "dft", "known_error": "On metals of V to Ni other than oxides and halides in our tests, it told rightly whether a magnet has a net moment or is an antiferromagnet in 82 of 96, made strong magnets' net moments 14% too large on average, and gave moments to 13 of 22 that have no magnetic order. Its competing phases and elements may have used any of our builds. Put on one zero, their energies agreed within 0.13 meV per atom in nine of ten, but about one magnetic run in fifty ended in another state."}, "notes": ["The moments are spins alone, and a site's is that within a sphere whose radius is about 0.4 of its atom's shortest bond.", "A label such as Ni1 counts that element's sites, in the structure's order.", "Plain r²SCAN's moments in the antiferromagnetic metals that we tested were about right where the measured ones are large, but 1 to 2 μB too high where those are about 2 μB or less. Plain r²SCAN also gives moments, small or large, to many metals that have no magnetic order.", "Without a U, r²SCAN+rVV10 can turn an insulating sulfide or selenide with moments into a metal, as r²SCAN did GaV₄S₈ in our tests, though most such metals had no gap in HSE06 either."], "caution": "Some of these results are doubtful; see the notes after them.", "structure": {"cell": {"a": 6.792, "b": 3.53, "c": 9.501, "beta": 102.56}, "sites": [["Ni", "2e", 0.0556, 0.25, 0.4235], ["Ni", "2e", 0.5893, 0.25, 0.0846], ["Cr", "2e", 0.2267, 0.25, 0.7069], ["Se", "2e", 0.5771, 0.25, 0.8317], ["Se", "2e", 0.7215, 0.25, 0.4877], ["Se", "2e", 0.9406, 0.25, 0.1759]], "relaxed_in": "r²SCAN+rVV10", "starting_structure": "a calculated one from the Alexandria database"}, "values": {"magnetic_order": "antiferromagnetic", "kind_of_order_is_decided_in_this_method": true, "net_moment_μB_per_formula_unit": 0.0, "site_moments_μB": {"Ni1": [0.7, -0.7], "Ni2": [0.86, -0.86], "Cr": [2.63, -2.63], "Se1": [0.17, -0.17], "Se2": [0.12, -0.12], "Se3": [0.17, -0.17]}, "list_of_orders": [{"order": "the ground state's order (spins opposed in none of the Cr–Cr pairs at 3.52 Å, none at 4.76 Å, none at 6.23 Å and all at 6.26 Å)", "energy_meV_per_magnetic_atom": -8.1}, {"order": "parallel spins on Cr with Ni1 and Ni2 opposed", "energy_meV_per_magnetic_atom": 0}, {"order": "spins opposed in none of the Cr–Cr pairs at 3.52 Å, none at 4.76 Å, all at 6.23 Å and all at 6.26 Å (0.6 μB on Ni)", "energy_meV_per_magnetic_atom": 15.1}, {"order": "spins opposed in none of the Cr–Cr pairs at 3.52 Å, none at 4.76 Å, all at 6.23 Å and none at 6.26 Å (0.6 μB on Ni)", "energy_meV_per_magnetic_atom": 19.5}, {"order": "spins opposed in all of the Cr–Cr pairs at 3.52 Å, half at 4.76 Å, half at 6.23 Å and half at 6.26 Å (0.3 μB on Ni)", "energy_meV_per_magnetic_atom": 71}]}, "ground_state": {"method": "r²SCAN+rVV10", "program": "dft", "energy_above_hull_meV_per_atom": 100}, "notes_on_the_results": {"notes": ["By their coarse meshes of k-points, the list's energies can be several meV off.", "Spins are parallel out to 2.51 Å, and opposed in all of the Cr–Ni1 pairs at 2.70 Å and in all of the Cr–Ni2 pairs at 2.74 Å.", "This is the lowest state found from 43 collinear starts. The list's distances and energies, per Ni or Cr atom, are from rougher runs with fewer k-points, on the structure relaxed from parallel spins. With the two compared states relaxed and with the full k-points, this state lies 8.2 meV per Ni or Cr atom below the state whose large Cr spins are parallel. The list leaves out further states, from +32 up."]}}